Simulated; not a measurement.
{"material": "amorphous Bi₅₆Ta₄₄ oxide", "nominal_atomic_percent": {"Bi": 19.05, "O": 65.99, "Ta": 14.97}, "how_its_cells_were_made": "The learned potential PET-MAD-S 1.6 cooled 6 melts of about 100 atoms (starting temperature 4200 to 4500 K) at 91 to 99 K/ps, with its pressure corrected to DFT's, to 45% of their starting temperature, and then to 300 K in a few ps. VASP, in r²SCAN+rVV10 without spin, then relaxed each glass's atoms and volume at 0 K. Springs kept the hot anions from pairing. So fast a quench leaves more disorder than a real glass has, and the composition may really crystallise or unmix.", "cell": "Number 5 of 6. One cell's values scatter about the glass's.", "atoms_in_the_cell": {"Bi": 19, "O": 66, "Ta": 15}, "structure": {"method": "A learned potential's quench, last relaxed in r²SCAN+rVV10 by our DFT code.", "cubic_cell_side_angstrom": 11.63, "positions_angstrom": {"Bi": [[4.25, 8.68, 2.36], [2.48, 2.1, 3.08], [6.45, 6.08, 0.84], [0.41, 2.23, 11.42], [8.5, 3.86, 10.1], [2.64, 7.76, 7.72], [2.23, 11.1, 9.13], [10.31, 0.36, 9.15], [1.79, 7.23, 11.17], [0.4, 9.46, 2.89], [5.3, 1.81, 8.73], [5.95, 4.83, 7.37], [6.1, 8.14, 5.93], [1.6, 6.14, 3.01], [8.26, 0.06, 3.18], [10.31, 5.61, 0.88], [1.22, 1.97, 6.78], [7.04, 2.6, 1.31], [8.61, 5.28, 4.3]], "O": [[4.22, 10.24, 0.79], [0.29, 2.12, 1.88], [11.54, 10.21, 9.55], [4.63, 2.08, 10.87], [9.73, 10.86, 7.43], [7.91, 1.9, 10.93], [11.39, 7.62, 3.64], [10.49, 4.46, 2.78], [8.45, 6.66, 2.41], [7.96, 4.43, 0.64], [9.21, 11.08, 11.38], [1.3, 7.13, 6.03], [5.44, 2.7, 6.63], [5.35, 8.06, 9.21], [10.64, 3.87, 11.3], [0.86, 5.78, 1.07], [4.21, 1.46, 1.91], [10.97, 9.54, 5.26], [3.02, 8.98, 9.82], [1.0, 7.48, 8.98], [10.34, 5.88, 5.41], [4.16, 2.91, 4.4], [9.52, 3.09, 4.86], [2.16, 3.32, 11.56], [11.02, 7.48, 10.89], [2.3, 0.5, 11.59], [5.93, 0.02, 6.43], [3.8, 0.31, 4.69], [1.94, 8.17, 2.04], [10.57, 7.9, 7.43], [3.95, 6.42, 2.9], [7.54, 11.55, 8.98], [6.39, 0.24, 0.71], [0.9, 0.09, 5.77], [7.98, 7.35, 4.88], [5.09, 5.48, 5.27], [0.55, 2.69, 4.46], [8.95, 2.04, 2.3], [6.62, 3.49, 8.98], [7.97, 1.52, 7.1], [7.17, 9.32, 7.42], [6.67, 1.51, 4.06], [9.89, 3.29, 8.36], [6.45, 8.38, 1.9], [3.0, 0.5, 7.22], [5.09, 4.59, 11.59], [0.68, 1.1, 8.7], [2.86, 5.67, 10.15], [8.56, 11.19, 5.34], [6.15, 4.48, 2.77], [1.99, 9.83, 4.26], [3.81, 3.41, 8.81], [4.61, 11.12, 10.12], [7.47, 6.62, 10.61], [4.34, 7.8, 0.33], [1.88, 9.71, 7.36], [10.38, 0.53, 3.9], [6.75, 9.54, 10.7], [4.11, 9.34, 6.05], [9.01, 8.72, 9.41], [6.58, 9.38, 4.3], [9.18, 9.58, 2.79], [7.33, 6.66, 7.85], [2.82, 4.17, 2.76], [10.64, 1.5, 6.61], [7.82, 4.34, 6.44]], "Ta": [[2.8, 10.63, 5.76], [10.59, 11.35, 5.66], [4.57, 4.74, 3.66], [5.27, 1.47, 5.21], [7.62, 11.14, 7.07], [3.62, 4.01, 10.61], [7.85, 8.34, 3.15], [7.52, 11.37, 10.91], [7.29, 7.87, 9.24], [10.69, 2.64, 3.31], [4.73, 9.22, 10.67], [10.88, 8.43, 9.28], [11.17, 7.52, 5.68], [4.12, 0.53, 0.31], [9.08, 2.9, 6.73]]}}, "density": {"method": "The volume that VASP's r²SCAN+rVV10 gave after the learned potential's quench.", "known_error": "It was 4% from the measured density (root mean square) in 45 oxide glasses and dense films.", "g_per_cm3": 8.17}, "thermal_conductivity": {"method": "Calculated by the harmonic theory of Allen and Feldman, in r²SCAN+rVV10 without spin, by our plane-wave PAW DFT code. That relaxed the cell's atoms again at its volume, to 0.003 eV/Å, and found its force constants by perturbation theory, at 500 eV and Γ. They were interpolated to 4×4×4 wavevectors, with the long-ranged forces of the Born charges. A mode's diffusivity sums its couplings to the others by the heat flux, and we gave that sum's delta function a Gaussian's standard deviation of 0.89 meV, which is four spacings of the lower half of the modes. The modes have Bose–Einstein statistics, and the structure is frozen at every temperature. Anharmonicity, the long free paths of sound waves, any electrons' heat and a film's interfaces are left out.", "known_error": "It usually reads low, and it failed its check on films. For about 55 bulk oxide glasses at room temperature, it gave a median 0.8 of the measured value, and 0.65 to 1.1 for eight in ten. About a quarter of those were measured as diffusivities, which we multiplied by our own heat capacities. For 19 oxide and nitride films the median was 0.8 too, but that range was 0.5 to 1.6, and it predicted the changes between one laboratory's films no better than assuming none. In–Zn and In–Ga–Zn oxides read 0.45 to 0.75, and no oxide of Hf or Zr could be checked. Other temperatures are nearly unchecked, and the cold values can be much lower still, as Si₃N₄'s was at 100 K.", "cautions": ["Some of these results are doubtful; see the notes after them."], "at_300_k_w_per_m_k": 0.555, "along_x_y_and_z_at_300_k_w_per_m_k": [0.575, 0.552, 0.537], "by_temperature_w_per_m_k": {"100 K": 0.299, "150 K": 0.395, "200 K": 0.466, "250 K": 0.518, "300 K": 0.555, "400 K": 0.602, "500 K": 0.628, "600 K": 0.644}, "notes_on_the_results": {"cautions": ["In this cell, some interpolated modes away from Γ are imaginary, and are left out."]}}, "dielectric_response": {"method": "Perturbation theory in r²SCAN+rVV10 by our DFT code, on a shifted 2×2×2 mesh, with the ions' part from the harmonic modes at Γ. One soft mode can dominate that part in a cell.", "known_error": "These weren't themselves checked against measurements. In 356 oxide cells both constants were a median 2% above those of a method in VASP, whose static constant erred by about 25% against measured oxides. That one was 1.6 to 1.8 times too high for five of nine films with much La or Zr, and only 0.4 to 0.6 of the four highest measured constants, those of Nb₂O₅, SrTa₂O₆, LaLuO₃ and a bismuth borate.", "electronic_dielectric_constant": 4.72, "static_dielectric_constant": 26.9, "mean_born_charges_e": {"Bi": 4.33, "O": -2.58, "Ta": 5.86}}, "run_times": ["r²SCAN+rVV10 relaxation, perturbation theory with a field and Allen–Feldman sums in our DFT code (100 atoms): 728 s on 16 vCPUs (AMD EPYC)."]}